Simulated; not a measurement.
{"formula": "CaN2Cl2", "space_group": "C2/m", "property": "orbital make-up of the electronic states", "method": {"name": "r²SCAN+rVV10, with Löwdin's projections of the states", "program": "our DFT code", "known_error": "In our tests on 61 crystals, our DFT code and VASP agreed within 0.05 eV on a centre and 1 point on a share nine times in ten, but another choice of orbitals often changes a share by 10 to 60% of itself, and typically moves a centre by 0.1 eV, or by 0.3 for an early metal's d and 0.7 for a metal's p."}, "notes": ["Our DFT code projects the states on free atoms' orbitals, made orthogonal by Löwdin's method, and our own script averages over energy, so counts and shares are approximate.", "A shell's centre is the mean energy of the middle 80% of its filled states, over all its element's atoms, and its marks are the means around their 10% and 90% points. Its count includes its share of the bonds, so a formally empty shell has one too.", "What a shell has below the lowest energy that is counted, as in the 2s bands of N, O and F, is left out, so its count can be short.", "Energies are from the valence-band top, and states are counted down to −12 eV. A shell may have gaps between its marks, so its centre is a mean and needn't be a level. Weight in a distant band can pull a mark far out, and the centre too.", "The shares of the highest filled and the lowest empty state are means over any states that are degenerate with them. Those within 0.3 eV can differ, since a flatter band nearby can outweigh that state.", "The rest of the states lies in shells that aren't named, such as most elements' outer s, or in no orbital, as between the atoms. Most metals' empty p shells aren't projected on, so their neighbours' counts and shares take in part of that weight.", "The empty d shell of Ca is projected on for the shares, and not for the counts.", "The d shell of Ca is wide enough to take in part of the neighbours' states, so its weight in the filled states can be too high.", "The remaining notes are on the crystal's structure and ground state.", "The gap in r²SCAN+rVV10 is typically 20 to 30% too narrow, by our tests."], "structure": {"cell": {"a": 7.052, "b": 4.072, "c": 8.972, "beta": 99.62}, "sites": [["Ca", "2a", 0, 0, 0], ["N", "4i", 0.0537, 0, 0.4626], ["Cl", "4i", 0.3669, 0, 0.1586]], "relaxed_in": "r²SCAN+rVV10", "starting_structure": "a calculated one from the Alexandria database"}, "values": {"filled_shells": {"N 2p": {"electrons_per_atom": 3.0, "centre_eV": -3.55, "lower_mark_eV": -5.3, "upper_mark_eV": -2.4}, "Cl 3p": {"electrons_per_atom": 5.7, "centre_eV": -0.86, "lower_mark_eV": -1.6, "upper_mark_eV": -0.2}}, "shares_within_0.3_eV_of_the_valence_band_top_percent": {"Cl 3p": 98, "Ca 3d": 1, "N 2p": 1, "the rest": 1}, "shares_within_0.3_eV_of_the_conduction_band_bottom_percent": {"N 2p": 76, "Ca 3d": 16, "Cl 3p": 1, "the rest": 7}, "shares_of_the_highest_filled_state_percent": {"Cl 3p": 98, "N 2p": 1, "the rest": 1}, "shares_of_the_lowest_empty_state_percent": {"N 2p": 64, "Ca 3d": 28, "Cl 3p": 2, "the rest": 7}}, "ground_state": {"method": "r²SCAN+rVV10", "program": "our DFT code", "energy_above_hull_meV_per_atom": 24, "magnetic_order": "none"}, "run_times": {"this_property": ["Our DFT code, r²SCAN+rVV10 single point with density of states, 2 runs (5 atoms, 147 k-points, 1,792-point k-mesh for the density of states): 13 to 14 s each on 16 vCPUs (Intel Xeon).", "Of these, the runs added for the analysis of the shells (methods run: r²SCAN+rVV10) used 3.5 vCPU-minutes.", "Of these, the runs added for the analysis of the band edges (methods run: r²SCAN+rVV10) used 3.7 vCPU-minutes.", "A calculation may also rest on runs that weren't added for it."]}}